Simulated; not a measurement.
{"material": "amorphous SiO₂/largely crystalline HfO₂ with an oxide layer of 75% Y and 25% Nb", "family": "dipole layers between amorphous silica and largely crystalline hafnia", "design": {"dopant": "Nb", "codopant": "Y", "share": 75}, "added_cations_1e14_per_cm2": {"Nb": 1.81, "Y": 5.44}, "method": "Learned potentials made this structure. NEP89 quenched the two films, and PET-MAD relaxed them, and then, with every mass set to 25 u, melted the middle of the stack at 5000 K, held it at 3200 K for 4.5 ps, cooled it to 1400 K in 9 ps and then to 100 K, and relaxed it. r²SCAN at 500 eV (PAW, Γ point, dipole correction) then relaxed it for up to 12 steps, towards 0.12 eV/Å. Atoms tagged 0 stayed where the potentials put them, and those tagged 2 moved as one body. The undoped stacks' and crystalline oxides' values were calculated beforehand in the DFT code, with the same PAW files. A threshold shift is the vacuum step of a blank, which is the same stack with a layer of HfO₂, less this stack's.", "check_against_measurements": "This method missed its check: for six elements, differences between mean shifts were 0.32 V off, where 0.25 was allowed and predicting no change gives 0.44. That supports a large change's direction, and not its size. The other quantities are unchecked. No measured shift was compared for Nb. Measured with Y alone, in other stacks: −0.14 V for 0.1 nm of its oxide, and −0.22 V for 0.7 nm (Zheng et al., IEEE Transactions on Electron Devices, 2022).", "limits": "There is no silicon channel, gate metal or fixed charge, and the layer was put at the interface by hand. The potentials have no explicit long-range electrostatics. PET-MAD's energies favour large dipoles more than r²SCAN's do, so it probably exaggerates differences between layers. The slab's free faces can set its gap. The melt's height is fixed by an assumed volume for each oxide, which the added thickness mostly repeats.", "note": "This is one small glass. Its step scatters from glass to glass by 0.6 to 1.2 V, depending on the layer, so only the mean of many is a prediction. A state's shares are as the DFT code divides it among the atoms, and another division would give other shares.", "zero_of_the_shifts": "The blank only adds HfO₂ to HfO₂, which should shift nothing, yet its vacuum step lies 0.26 ± 0.05 V from that of the stack with no layer, for an unknown cause. So the zero of these shifts is unsure by about that much, and those from the blank were mostly more negative than the measured ones.", "threshold_shift_of_all_cells_V": {"mean": -0.374, "standard_error": 0.071, "cells": 128, "mean_from_the_stack_with_no_layer": -0.109}, "r2SCAN": {"vacuum_step_hafnia_less_silica_eV": -0.784, "slab_gap_eV": 3.24, "highest_filled_state_shares": {"Si": 0.0, "O": 0.94, "Hf": 0.06, "Y": 0.0, "Nb": 0.0}, "lowest_empty_state_shares": {"Si": 0.0, "O": 0.36, "Hf": 0.09, "Y": 0.03, "Nb": 0.52}, "threshold_shift_V": -0.756, "largest_force_left_eV_per_angstrom": 0.038, "dopants": {"Nb": {"effective_coordination_number": 4.65, "oxygen_bond_angstrom": 1.925, "share_of_its_oxygens_on_Si": 0.0, "share_of_its_oxygens_on_Hf": 0.7}, "Y": {"effective_coordination_number": 5.9, "oxygen_bond_angstrom": 2.289, "share_of_its_oxygens_on_Si": 0.32, "share_of_its_oxygens_on_Hf": 0.61}}, "Si_O_Si_bridges": 42, "oxygens_on_one_Si": 12, "O_O_bonds": 0}, "structure_from_the_learned_potentials": {"cell_angstrom": [10.5, 10.5, 30.0], "elements": "Si O Si O O O O Si Si Si O Si Si O O O O O Si O O O Si Si O O Si O O Si Si O Si O O O O O Si O O Si O O O O O Si Si O O O O Si Si O O O O O O Si Si O O O O Si O Si O O O Hf Hf O Hf Hf O Hf Hf O O O O O O O O O Hf Hf Hf O O O O O O O Hf Hf Hf Hf O O O O Hf O O O Hf O O Hf O O O O O Hf O O O O O Hf O O O O Hf O Hf Hf Hf Hf O O O O O Hf O O O Y O O O Y Y O Y Y O O O O Y O Nb Nb O O", "tags": "1111100100001101100111010101011000010011100001010010110000011100101110112221112112112111112221111212111212121111121222121121221211121111121112211111111111111111111111", "positions_angstrom": [[6.358, 6.875, 9.797], [10.429, 9.282, 12.767], [1.792, 4.425, 10.812], [3.304, 1.112, 12.41], [7.195, 0.323, 10.054], [4.228, 0.771, 6.229], [3.615, 0.023, 8.583], [9.966, 6.058, 10.246], [8.544, 1.323, 6.345], [1.654, 8.799, 6.849], [7.317, 7.693, 6.326], [6.32, 3.353, 6.381], [6.576, 8.109, 17.336], [7.05, 3.205, 10.439], [10.498, 6.438, 8.77], [6.738, 5.881, 11.042], [8.979, 4.787, 9.928], [3.289, 8.769, 6.68], [4.272, 9.977, 7.198], [6.76, 8.355, 10.106], [0.606, 1.155, 12.434], [2.055, 1.917, 15.417], [1.027, 1.058, 6.06], [5.774, 2.954, 9.447], [3.034, 5.487, 8.246], [4.815, 1.993, 10.353], [7.544, 6.204, 6.968], [9.222, 7.14, 11.13], [8.376, 9.32, 8.209], [4.813, 1.08, 11.736], [7.767, 4.564, 10.946], [3.107, 3.1, 7.355], [0.102, 6.146, 7.19], [7.594, 2.522, 5.796], [7.888, 10.376, 5.929], [8.234, 4.524, 12.478], [9.104, 5.886, 6.661], [1.35, 9.315, 8.391], [1.93, 1.591, 11.679], [9.624, 0.089, 10.416], [0.658, 5.473, 11.183], [2.081, 4.222, 7.89], [1.308, 1.248, 7.666], [0.946, 4.78, 6.883], [2.177, 1.953, 5.282], [1.962, 3.206, 11.848], [8.712, 1.345, 7.989], [6.625, 9.63, 11.045], [7.343, 9.203, 6.929], [6.665, 4.953, 6.388], [5.905, 1.458, 12.848], [1.139, 9.95, 5.802], [5.083, 10.034, 11.321], [3.996, 5.534, 9.514], [8.544, 0.18, 9.113], [5.803, 9.532, 7.321], [6.145, 2.661, 7.859], [0.892, 7.412, 6.54], [7.179, 6.339, 8.547], [3.904, 5.787, 15.214], [1.501, 3.767, 9.343], [9.825, 0.197, 12.102], [2.012, 0.276, 8.777], [4.918, 3.121, 5.544], [3.188, 5.246, 10.873], [10.025, 1.533, 5.7], [1.859, 0.953, 10.207], [0.701, 8.616, 14.074], [5.093, 4.396, 9.315], [3.613, 2.255, 6.055], [4.763, 6.933, 9.57], [5.394, 7.174, 16.745], [2.003, 9.639, 22.869], [9.009, 7.968, 24.0], [0.27, 5.531, 22.391], [0.201, 6.097, 20.353], [8.956, 2.641, 21.782], [9.908, 5.215, 15.501], [9.019, 4.542, 22.897], [0.362, 5.016, 18.542], [7.234, 0.305, 19.598], [7.26, 6.723, 24.127], [8.979, 4.28, 18.641], [9.013, 1.327, 20.15], [5.508, 1.576, 23.574], [3.286, 9.015, 16.704], [7.505, 9.12, 20.644], [7.569, 1.688, 18.0], [2.032, 0.627, 18.792], [3.783, 1.021, 16.926], [3.75, 0.24, 23.406], [7.252, 0.24, 23.418], [5.507, 7.976, 23.993], [7.631, 7.184, 18.225], [3.719, 3.706, 21.13], [8.609, 0.891, 12.918], [3.246, 8.883, 19.778], [3.762, 9.162, 24.71], [7.259, 3.617, 21.28], [9.01, 1.572, 23.59], [2.84, 0.015, 15.354], [1.928, 2.24, 17.49], [3.992, 10.097, 18.474], [3.77, 5.535, 22.39], [3.533, 3.623, 17.279], [2.009, 1.576, 23.572], [7.569, 6.147, 20.458], [1.998, 7.069, 22.193], [3.529, 4.597, 19.177], [3.744, 1.332, 21.666], [6.549, 4.641, 16.865], [5.3, 1.051, 19.222], [2.026, 2.608, 21.847], [5.52, 4.548, 22.887], [9.073, 3.245, 15.418], [0.249, 0.238, 23.417], [5.5, 7.068, 22.187], [3.76, 6.721, 24.13], [0.87, 9.674, 15.355], [0.255, 9.158, 24.718], [5.714, 4.058, 14.262], [7.232, 5.098, 18.788], [7.249, 9.161, 24.718], [3.668, 6.147, 20.477], [2.019, 4.546, 22.888], [0.26, 6.717, 24.136], [6.963, 1.132, 21.537], [7.275, 5.532, 22.389], [0.219, 3.534, 21.434], [10.415, 1.517, 17.678], [1.778, 3.482, 19.242], [5.509, 9.641, 22.858], [4.068, 7.798, 15.116], [0.32, 8.745, 20.167], [0.132, 0.232, 19.564], [8.799, 7.837, 20.184], [5.456, 2.625, 21.842], [2.006, 7.971, 23.998], [7.413, 8.687, 16.061], [10.161, 6.43, 17.162], [0.615, 0.968, 21.479], [9.013, 7.065, 22.192], [9.003, 9.635, 22.872], [2.028, 7.436, 20.151], [8.937, 0.163, 15.675], [7.984, 5.783, 14.858], [5.984, 9.345, 18.217], [2.506, 4.137, 15.035], [0.869, 4.066, 16.756], [0.823, 5.067, 14.259], [5.831, 7.203, 14.129], [5.553, 2.474, 17.306], [6.809, 10.266, 14.386], [9.08, 9.612, 18.588], [8.12, 7.056, 12.932], [9.565, 8.654, 16.588], [4.58, 9.81, 14.586], [2.157, 6.103, 18.55], [7.3, 9.149, 12.459], [6.849, 1.711, 15.528], [7.525, 2.787, 13.609], [2.299, 8.193, 14.031], [8.804, 1.735, 16.562], [6.044, 5.544, 15.229], [5.517, 4.071, 19.136], [10.033, 7.534, 14.553]]}, "structure_after_r2SCAN": {"cell_angstrom": [10.5, 10.5, 30.0], "elements": "Si O Si O O O O Si Si Si O Si Si O O O O O Si O O O Si Si O O Si O O Si Si O Si O O O O O Si O O Si O O O O O Si Si O O O O Si Si O O O O O O Si Si O O O O Si O Si O O O Hf Hf O Hf Hf O Hf Hf O O O O O O O O O Hf Hf Hf O O O O O O O Hf Hf Hf Hf O O O O Hf O O O Hf O O Hf O O O O O Hf O O O O O Hf O O O O Hf O Hf Hf Hf Hf O O O O O Hf O O O Y O O O Y Y O Y Y O O O O Y O Nb Nb O O", "tags": "1111100100001101100111010101011000010011100001010010110000011100101110112221112112112111112221111212111212121111121222121121221211121111121112211111111111111111111111", "positions_angstrom": [[6.33, 6.882, 9.765], [10.328, 9.318, 12.545], [1.764, 4.444, 10.804], [3.2, 1.044, 12.358], [7.165, 0.343, 10.001], [4.228, 0.771, 6.229], [3.615, 0.023, 8.583], [9.914, 6.046, 10.213], [8.544, 1.323, 6.345], [1.654, 8.799, 6.849], [7.317, 7.693, 6.326], [6.32, 3.353, 6.381], [6.348, 8.014, 16.95], [6.987, 3.198, 10.468], [10.498, 6.438, 8.77], [6.705, 5.876, 11.002], [8.941, 4.772, 9.833], [3.289, 8.769, 6.68], [4.272, 9.977, 7.198], [6.735, 8.37, 10.007], [0.5, 1.232, 12.374], [1.822, 1.812, 15.028], [1.027, 1.058, 6.06], [5.731, 2.957, 9.433], [3.034, 5.487, 8.246], [4.711, 2.009, 10.28], [7.544, 6.204, 6.968], [9.137, 7.13, 11.049], [8.376, 9.32, 8.209], [4.677, 1.016, 11.599], [7.754, 4.572, 10.882], [3.107, 3.1, 7.355], [0.102, 6.146, 7.19], [7.594, 2.522, 5.796], [7.888, 10.376, 5.929], [8.288, 4.51, 12.379], [9.104, 5.886, 6.661], [1.35, 9.315, 8.391], [1.85, 1.617, 11.652], [9.643, 0.137, 10.324], [0.601, 5.458, 11.15], [2.081, 4.222, 7.89], [1.308, 1.248, 7.666], [0.946, 4.78, 6.883], [2.177, 1.953, 5.282], [1.966, 3.232, 11.868], [8.712, 1.345, 7.989], [6.522, 9.645, 10.924], [7.343, 9.203, 6.929], [6.665, 4.953, 6.388], [5.785, 1.341, 12.684], [1.139, 9.95, 5.802], [4.95, 10.0, 11.097], [3.98, 5.545, 9.521], [8.544, 0.18, 9.113], [5.803, 9.532, 7.321], [6.145, 2.661, 7.859], [0.892, 7.412, 6.54], [7.179, 6.339, 8.547], [3.698, 5.693, 14.798], [1.512, 3.757, 9.345], [9.751, 0.249, 11.987], [2.012, 0.276, 8.777], [4.918, 3.121, 5.544], [3.155, 5.269, 10.872], [10.025, 1.533, 5.7], [1.826, 0.987, 10.183], [0.519, 8.583, 13.828], [5.082, 4.413, 9.311], [3.613, 2.255, 6.055], [4.735, 6.948, 9.563], [5.164, 7.072, 16.382], [1.705, 9.525, 22.422], [8.711, 7.854, 23.553], [-0.028, 5.417, 21.944], [-0.087, 5.981, 19.923], [8.641, 2.539, 21.356], [9.694, 5.106, 15.157], [8.72, 4.428, 22.45], [0.091, 4.885, 18.159], [6.973, 0.186, 19.203], [6.962, 6.609, 23.68], [8.697, 4.142, 18.158], [8.746, 1.198, 19.769], [5.209, 1.461, 23.127], [3.088, 8.917, 16.344], [7.201, 8.991, 20.248], [7.299, 1.639, 17.684], [1.783, 0.502, 18.368], [3.556, 0.925, 16.538], [3.452, 0.126, 22.96], [6.953, 0.125, 22.971], [5.208, 7.862, 23.546], [7.392, 7.087, 17.835], [3.43, 3.594, 20.692], [8.491, 0.898, 12.722], [2.984, 8.762, 19.378], [3.464, 9.048, 24.263], [6.961, 3.517, 20.814], [8.712, 1.458, 23.143], [2.65, -0.084, 14.973], [1.671, 2.131, 17.078], [3.727, 9.998, 18.096], [3.472, 5.42, 21.943], [3.266, 3.528, 16.858], [1.711, 1.462, 23.125], [7.289, 6.028, 20.021], [1.7, 6.955, 21.746], [3.251, 4.495, 18.75], [3.443, 1.217, 21.224], [6.241, 4.505, 16.464], [5.029, 0.954, 18.861], [1.73, 2.503, 21.4], [5.222, 4.434, 22.44], [8.868, 3.168, 15.077], [-0.049, 0.124, 22.97], [5.202, 6.954, 21.74], [3.461, 6.607, 23.683], [0.65, 9.588, 15.141], [-0.043, 9.044, 24.271], [5.568, 4.033, 13.741], [6.962, 4.973, 18.372], [6.951, 9.046, 24.271], [3.379, 6.04, 20.042], [1.721, 4.432, 22.441], [-0.038, 6.603, 23.69], [6.692, 1.042, 21.119], [6.977, 5.418, 21.942], [-0.087, 3.416, 20.984], [10.159, 1.462, 17.358], [1.519, 3.36, 18.844], [5.21, 9.526, 22.411], [3.894, 7.715, 14.767], [0.048, 8.621, 19.668], [-0.128, 0.135, 19.154], [8.5, 7.731, 19.751], [5.155, 2.503, 21.389], [1.708, 7.857, 23.551], [7.208, 8.564, 15.682], [9.915, 6.321, 16.808], [0.366, 0.839, 21.032], [8.714, 6.95, 21.745], [8.705, 9.521, 22.425], [1.75, 7.324, 19.704], [8.683, 0.105, 15.413], [7.756, 5.76, 14.634], [5.747, 9.271, 17.794], [2.282, 4.032, 14.63], [0.618, 3.946, 16.369], [0.64, 5.064, 13.94], [5.637, 7.122, 13.777], [5.28, 2.376, 16.963], [6.621, 10.255, 14.203], [8.753, 9.545, 18.209], [7.941, 7.093, 12.818], [9.337, 8.549, 16.284], [4.43, 9.708, 14.284], [1.877, 5.984, 18.113], [7.157, 9.165, 12.34], [6.645, 1.728, 15.238], [7.384, 2.743, 13.303], [2.125, 8.247, 13.716], [8.546, 1.698, 16.263], [5.797, 5.439, 14.836], [5.238, 3.97, 18.729], [9.844, 7.502, 14.247]]}, "run_times": ["melt and quench of 2 cells with the learned potential PET-MAD, 64 runs (166 atoms): 2,129 to 5,341 s each on 4 vCPUs (AMD EPYC, Intel Xeon).", "r²SCAN relaxation, 128 runs (166 atoms): 112 to 781 s each on 16 vCPUs (AMD EPYC, Intel Xeon).", "HSE06 single point, 4 runs (166 atoms): 390 to 720 s each on 16 vCPUs (AMD EPYC, Intel Xeon)."]}